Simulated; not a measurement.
{"formula": "SrCuAtO6", "space_group": "P312", "property": "relaxed structure and formation energy", "method": {"name": "r²SCAN", "program": "our DFT code", "known_error": "On oxides and halides in our tests, it missed measured formation enthalpies by 0.07 eV per atom and volumes by 1% on average."}, "notes": ["A learned potential took the relaxation's first steps, and DFT finished it. No distortion of lower symmetry was looked for, except any that an order of spins or orbitals brings, so the crystal may be unstable against one.", "The values with spin–orbit coupling rest on a further run, with no atom moved and the spins started along c. All the others leave it out. In our tests on six compounds, our DFT code and VASP differed by 0.01 eV per atom on average in the coupling's effect on the formation energy.", "The hull is built from a list of measured and predicted phases of these elements, in the same method. Most of those were relaxed by a learned potential and then loosely by DFT, which in a few left the potential's cell as it was.", "Our list of phases has no other structure of this formula, so none was compared.", "Nearly all the compounds of At from which the hull is built are copies of like elements' compounds, so a missing competing phase is likelier than usual.", "Spin–orbit coupling, left out unless a result names it, is strong in At. In our r²SCAN tests it raised four astatides' formation energies by 0.2 eV per At atom, lowered KAtF₄'s by as much, and narrowed the astatides' gaps by up to 0.9 eV.", "Astatine has no stable isotope, so this crystal is radioactive.", "Its gap is called direct or indirect in the zone of the magnetic cell, which is twice as large as the crystal's primitive cell and folds its bands.", "r²SCAN can choose the wrong magnetic order, or give one to a crystal that really has none."], "caution": "Some of these results are doubtful; see the notes after them.", "structure": {"cell": {"a": 5.238, "c": 5.441}, "sites": [["Sr", "1a", 0, 0, 0], ["Cu", "1d", "1/3", "2/3", 0.5], ["At", "1f", "2/3", "1/3", 0.5], ["O", "6l", 0.0017, 0.3767, 0.7061]], "relaxed_in": "r²SCAN", "before_relaxation": {"source": "a guess, made by putting other elements into another crystal's structure, with its cell estimated from like compounds, by learned potentials and a fit to DFT's volumes", "space_group": "P312", "cell": {"a": 5.258, "c": 5.454}, "sites": [["Sr", "1a", 0, 0, 0], ["Cu", "1d", "1/3", "2/3", 0.5], ["At", "1f", "2/3", "1/3", 0.5], ["O", "6l", 0.0131, 0.3839, 0.7056]]}}, "values": {"formation_energy_eV_per_atom": -1.023, "energy_above_hull_meV_per_atom": 108, "band_gap_eV": 1.39, "gap_is_direct": false, "least_direct_gap_eV": 1.43, "density_g_per_cm3": 5.87, "volume_Å3_per_atom": 14.36, "magnetic_order": "antiferromagnetic", "kind_of_order_is_decided_in_this_method": true, "net_moment_μB_per_formula_unit": 0.0, "formation_energy_with_spin_orbit_eV_per_atom": -0.941, "band_gap_with_spin_orbit_eV": 1.39, "dimensions_of_bonding": 3, "is_polar": false, "nearest_neighbours_Å": {"Cu–O": 1.99, "At–O": 2.0, "Sr–O": 2.54}, "neighbours": {"Sr": "6 O at 2.54 Å [SrO₆ octahedron, angles 84 to 96°]", "Cu": "6 O at 1.99 Å [CuO₆ octahedron, angles 82 to 97°]", "At": "6 O at 2.00 Å", "O": "1 Cu at 1.99 Å, 1 At at 2.00 Å (Cu–O–At 99°) and 1 Sr at 2.54 Å"}, "lowest_mixture_of_other_formulas": [{"formula": "SrAt2O6", "space_group": "P-1", "share_of_atoms": 0.5, "formation_energy_eV_per_atom": -1.115, "structure_is_by_analogy": true}, {"formula": "SrCu2O4", "space_group": "I4_1/a", "share_of_atoms": 0.389, "formation_energy_eV_per_atom": -1.467, "structure_is_by_analogy": true}, {"formula": "O2", "space_group": "C2/m", "share_of_atoms": 0.111, "formation_energy_eV_per_atom": -0.028, "structure_is_from": "the Materials Project"}], "energy_above_that_mixture_meV_per_atom": 108}, "notes_on_the_results": {"notes": ["Through its 6 O, Sr shares corners with 6 Cu and 6 At. Through its 6 O, Cu shares edges with 3 At, and corners with 6 Sr. Through its 6 O, At shares edges with 3 Cu, and corners with 6 Sr.", "The formation energy is relative to fcc Sr (ferromagnetic in r²SCAN, unlike the real metal; the moments lower that metal by about 8 meV per Sr atom), fcc Cu, solid At₂ (a calculated form, as the solid has never been made) and O₂ molecules.", "The relaxed crystal is itself among the listed phases, one built by analogy with a form of SrCuIO₆.", "Without a U, the gap in r²SCAN of a compound with moments on an open d shell can be several times too narrow."]}, "run_times": {"relaxation_and_ground_state": ["The learned potential PET-MAD, first guess at the structure, which DFT may not use (9 atoms): 11 s on 4 vCPUs (AMD EPYC).", "Our DFT code, r²SCAN single point, 8 runs: from 9 s (9 atoms, 4×4×4 k-mesh, light settings) to 1.8 min (9 atoms, 384 k-points, spin-polarised) on 4 vCPUs (Intel Xeon), summing to 6.1 min.", "Our DFT code, r²SCAN single point (18 atoms, 192 k-points, spin-polarised): 32 s on 16 vCPUs (AMD EPYC).", "Our DFT code, r²SCAN relaxation (9 atoms, 150 k-points, spin-polarised, 7 steps): 64 s on 16 vCPUs (Intel Xeon).", "Our DFT code, r²SCAN single point with band energies, 2 runs (18 atoms, 192 k-points, spin-polarised): 2.6 min (bands at 32 k-points) and 5.0 min (bands at 109 k-points) on 16 vCPUs (Intel Xeon).", "Our DFT code, r²SCAN single point with band energies (18 atoms, 24 k-points, bands at 12 k-points, spin-polarised): 98 s on 4 vCPUs (Intel Xeon).", "Our DFT code, r²SCAN+SOC single point with band energies (18 atoms, 24 k-points, bands at 12 k-points): 67 s on 16 vCPUs (AMD EPYC).", "Together these used 3.3 vCPU-hours."]}}